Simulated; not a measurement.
{"formula": "Mg2TaN3", "space_group": "Cmc2_1", "property": "dielectric response", "method": {"name": "r²SCAN perturbation theory, at 0 K", "program": "dft", "known_error": "In our tests against measurements, in r²SCAN, electronic permittivities under 5, in transition metals' compounds, were typically 10% off (4 crystals), and static ones under 20 were 4% off (85, mostly measured at room temperature)."}, "notes": ["The indices and the reflectance, at normal incidence, hold well below the gap and above the vibrations, and the polarisability is by Clausius and Mossotti's relation. A single permittivity is a mean over directions, and the single index and the reflectance follow from the mean electronic permittivity. The principal indices are listed lowest first, and the birefringence is their spread.", "Tensors have x along a and y in the plane of a and b, and a Born tensor is that of the atom at its site's listed position, with a row for each direction of the field. An element's sites are numbered in the structure's order.", "The listed frequencies are harmonic, at Γ and transverse, with each degenerate set given once. Stability away from Γ wasn't calculated.", "The static permittivity is for a cell that keeps its shape, so it leaves out any part from a piezoelectric strain.", "The values leave out spin–orbit coupling.", "The remaining notes are on the crystal's structure and ground state.", "The gap in r²SCAN is typically 20 to 30% too narrow, by our tests."], "caution": "Some of these results are doubtful; see the notes after them.", "structure": {"cell": {"a": 10.123, "b": 5.94, "c": 5.259}, "sites": [["Mg", "8b", 0.1696, 0.1612, 0], ["Ta", "4a", 0, 0.3321, 0.4995], ["N", "4a", 0, 0.3498, 0.876], ["N", "8b", 0.1557, 0.176, 0.3994]], "relaxed_in": "r²SCAN", "starting_structure": "a calculated one from the Materials Project"}, "values": {"static_permittivity": 9.25, "electronic_permittivity": 4.89, "ionic_permittivity": 4.37, "refractive_index": 2.21, "principal_refractive_indices": [2.17, 2.208, 2.253], "birefringence": 0.083, "reflectance_below_the_gap": 0.142, "electronic_polarisability_Å3_per_formula_unit": 10.7, "static_permittivity_tensor": [[8.88, 0, 0], [0, 8.35, 0], [0, 0, 10.5]], "electronic_permittivity_tensor": [[4.88, 0, 0], [0, 4.71, 0], [0, 0, 5.08]], "born_charges_e": [{"site": "Mg", "mean": 2.06, "tensor": [[2.12, 0.35, -0.16], [-0.22, 2.02, 0.14], [0.12, -0.08, 2.05]]}, {"site": "Ta", "mean": 3.55, "tensor": [[3.52, 0, 0], [0, 3.3, 0.65], [0, -0.34, 3.84]]}, {"site": "N1", "mean": -2.66, "tensor": [[-1.14, 0, 0], [0, -2.87, -0.88], [0, -0.87, -3.97]]}, {"site": "N2", "mean": -2.51, "tensor": [[-3.31, 0.74, 0.47], [1.04, -2.23, -0.28], [0.33, -0.13, -1.99]]}], "infrared_active_frequencies_cm-1": [149, 192, 228, 248, 269, 300, 301, 322, 341, 343, 358, 440, 444, 457, 487, 504, 527, 537, 568, 611, 649, 676, 729, 850, 860], "permittivity_that_each_adds": [0.0, 0.0, 0.16, 0.09, 0.01, 0.19, 0.13, 0.14, 0.02, 0.0, 0.01, 0.82, 0.02, 0.17, 0.1, 0.36, 0.21, 0.05, 0.15, 0.15, 0.47, 0.5, 0.58, 0.02, 0.01], "other_optical_frequencies_cm-1": [136, 252, 271, 323, 430, 471, 494, 723], "highest_polar_longitudinal_frequency_cm-1": 873}, "ground_state": {"method": "r²SCAN", "program": "dft", "energy_above_hull_meV_per_atom": 53, "magnetic_order": "none"}, "notes_on_the_results": {"notes": ["The k-mesh may be coarse for the vibrations. It wasn't refined further, since a small error in their forces would change the static permittivity by under 4%.", "Of the 4.37 that the ions add to the mean permittivity, 0.82 comes from the vibration at 440 cm⁻¹ (kinetic energy 75% N and 24% Mg), 0.58 from that at 729 cm⁻¹ (92% N) and 0.50 from that at 676 cm⁻¹ (93% N). The lowest vibration that adds 0.1 or more is at 228 cm⁻¹ (62% Mg, 27% Ta and 11% N), and adds 0.16. The polar vibrations' mean frequency, weighted by what each adds and taken over inverse squares, is 446 cm⁻¹.", "The lowest optical vibration's kinetic energy is 82% Ta and 10% N, and the highest one's 99% N.", "The remaining notes are on the crystal's structure and ground state.", "The crystal lies 53 meV per atom above another structure of this formula, one built by analogy with a form of Mg₂NbN₃, in space group C2/m."]}, "run_times": {"this_property": ["r²SCAN DFPT Γ-point phonons, permittivity and Born charges with their ground state (12 atoms, 72 k-points, further k-points of its own for the field's response): 50 s on 4 vCPUs (AMD EPYC 9R45)."]}}